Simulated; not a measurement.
{"formula": "LiO2", "space_group": "Immm", "property": "electron–phonon coupling and superconductivity", "method": {"name": "Harmonic phonons and their coupling to the electrons by linear response in r²SCAN, without spin–orbit coupling, and then the isotropic Eliashberg equations, with an assumed μ* of 0.13, the conventional value (arXiv:cond-mat/9604124), which we take at the phonons' root mean square energy", "program": "dft", "known_error": "In our tests on 39 superconductors it gave 0.3 to 5.5 times the measured transition temperature, and typically 1.3 times, on 20 its λ was typically 1.5 times the value inferred from experiment, and a few metals that hardly superconduct, or don't, got transitions of up to 12 K."}, "notes": ["The mesh of phonons stands for a supercell 15 Å wide. The electrons' smearing of 0.4 eV, with which the phonons were calculated, can hide a weak charge-density wave. For the sums over the Fermi surface, the phonons and their coupling were interpolated onto a much denser mesh.", "Our own script gets the gap at 0 K, which is Δ and not 2Δ, from the isotropic transition by Mitrović's fit, the coherence length from that gap, and the penetration depth from λ and the plasma energy, as means over directions for a crystal without defects."], "caution": "Some of these results are doubtful; see the notes after them.", "structure": {"cell": {"a": 3.803, "b": 4.904, "c": 5.811}, "sites": [["Li", "4i", 0, 0, 0.2339], ["O", "8n", 0.3253, 0.2318, 0]], "relaxed_in": "r²SCAN", "starting_structure": "a calculated one from the Alexandria database"}, "values": {"electron_phonon_coupling_lambda": 0.61, "lambda_by_the_element_that_moves": {"Li": 0.2, "O": 0.41}, "three_lowest_branches_share_of_lambda_percent": 58, "most_strongly_coupled_share_of_the_zone_that_gives_half_of_lambda_percent": 25, "superconducting_temperature_K": 3.8, "superconducting_temperature_at_other_mu_star_K": {"0.10": 5.4, "0.16": 2.4}, "superconducting_temperature_anisotropic_K": 13, "superconducting_temperature_by_mcmillans_formula_K": 4.1, "superconducting_temperature_by_allen_and_dynes_formula_K": 4.2, "superconducting_gap_meV": 0.58, "gap_spread_percent": 210, "london_penetration_depth_nm": 73, "coherence_length_nm": 79, "sommerfeld_coefficient_with_phonon_enhancement_mJ_per_K2_per_mol_of_formula_units": 3.8, "states_of_both_spins_at_fermi_level_per_eV_per_atom": 0.33, "plasma_energy_eV": 3.4, "root_mean_square_fermi_speed_1e6_m_per_s": 0.35, "coupling_weighted_logarithmic_mean_phonon_energy_meV": 20, "coupling_weighted_root_mean_square_phonon_energy_meV": 26, "lambda_times_mean_square_phonon_energy_meV2": 400, "phonon_energy_below_which_half_of_lambda_lies_meV": 19, "highest_phonon_energy_meV": 150}, "ground_state": {"method": "r²SCAN", "program": "dft", "energy_above_hull_meV_per_atom": 121, "magnetic_order": "none"}, "notes_on_the_results": {"notes": ["The anisotropic transition temperature is from equations that let the gap vary over the Fermi surface, and follow the density of states away from the Fermi level. At a quarter of that temperature, the middle 90% of the states at the Fermi level have gaps of 0.02 to 2.26 meV, a spread of 210% of their mean. Those gaps fall into two groups, with about 55% of the states near 0.09 and the rest near 2.20 meV.", "The isotropic gap and coherence length may be far off in a crystal with two groups of gaps.", "With an eighth of the points on the mesh for the Fermi surface, λ comes out 1% lower, and the transition 0.1 K lower. The full mesh's density of states is within 3% of the converged one. There were 2 runs, in which the phonons' mesh, the k-points and the Fermi surface's mesh stood for supercells of the following widths. At 11, 34 and 84 Å, the softest phonons depended much on their interpolation, and λ was 0.60. The run at 15, 29 and 117 Å gave this result. The phonons were calculated directly at none of the wavevectors that would double the primitive cell, so an instability there could be missed. Correcting the interpolated phonons on a finer mesh of k-points moves λ by an estimated 20%, so it is rougher than usual.", "A run warned that the anisotropic equations gave gaps of both signs. An assumed μ* can then stand for too little repulsion, so their transition temperature may be too high.", "The anisotropic transition temperature is over three times the isotropic one. It and the gaps' spread may rest on the coupling between a few states, which the mesh may not resolve.", "The remaining notes are on the crystal's structure and ground state.", "Another structure of this formula, one from the Materials Project in space group Pnnm, lies 80 meV per atom below the crystal."]}, "run_times": {"this_property": ["r²SCAN single point, 2 runs (6 atoms): 2 s (160 k-points) and 4 s (1,728 k-points) on 4 vCPUs (AMD EPYC).", "r²SCAN relaxation (6 atoms, 720 k-points, 6 steps): 5 s on 4 vCPUs (AMD EPYC).", "r²SCAN DFPT electron–phonon coupling with its ground state, Boltzmann resistivity and Eliashberg equations, 2 runs (6 atoms): 11 min (9×9×9 k-mesh, 3×3×3 q-mesh, 22×22×22 fine k- and q-mesh) and 45 min (360 k-points, 45-point q-mesh, 23,040-point fine k- and q-mesh) on 60 vCPUs (Intel Xeon).", "Together these used 56 vCPU-hours."]}}